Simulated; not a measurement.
{"formula": "CaPa2MoO8", "space_group": "Cmmm", "property": "magnetic ground state among collinear orders", "method": {"name": "r²SCAN", "program": "dft", "known_error": "On insulators without a U in our tests, it told rightly whether a magnet has a net moment or is an antiferromagnet in 124 of 135, missed measured ordered moments by 0.4 μB on average, and gave an order to 9 of 22 that really have none. Its competing phases and elements may have used any of our builds. Put on one zero, their energies agreed within 0.13 meV per atom in nine of ten, but about one magnetic run in fifty ended in another state."}, "notes": ["The moments are spins alone, and a site's is that within a sphere whose radius is about 0.4 of its atom's shortest bond. That holds only a third to three quarters of a 4d or 5d ion's spin.", "The values with spin–orbit coupling rest on a further run, with no atom moved and the spins started along c. All the others leave it out.", "Few compounds of Pa have been made, so a missing competing phase is likelier than usual."], "caution": "Some of these results are doubtful; see the notes after them.", "values": {"magnetic_order": "ferromagnetic", "kind_of_order_is_decided_in_this_method": false, "net_moment_μB_per_formula_unit": 2.0, "magnetisation_T": 0.14, "site_moments_μB": {"Pa": 0.06, "Mo": 1.05}, "with_spin_orbit": {"sizes_of_spin_moments_μB": {"Mo": 1.05}, "net_spin_moment_μB_per_formula_unit": 1.99}, "without_it_on_the_same_k_points": {"sizes_of_spin_moments_μB": {"Mo": 1.05}, "net_spin_moment_μB_per_formula_unit": 2.0}, "list_of_orders": [{"order": "spins opposed in all of the Mo–Mo pairs at 4.94 Å and half at 7.02 Å", "energy_meV_per_magnetic_atom": -0.2}, {"order": "spins opposed in none of the Mo–Mo pairs at 4.94 Å and half at 7.02 Å", "energy_meV_per_magnetic_atom": -0.1}, {"order": "spins opposed in all of the Mo–Mo pairs at 4.94 Å and none at 7.02 Å", "energy_meV_per_magnetic_atom": 0.0}, {"order": "parallel spins", "energy_meV_per_magnetic_atom": 0}]}, "structure": {"cell": {"a": 6.952, "b": 7.021, "c": 7.019}, "sites": [["Ca", "2a", 0, 0, 0], ["Pa", "4l", 0, 0.5, 0.2534], ["Mo", "2d", 0, 0, 0.5], ["O", "4i", 0, 0.3198, 0], ["O", "4j", 0, 0.3023, 0.5], ["O", "8o", 0.1923, 0, 0.285]], "relaxed_in": "r²SCAN", "starting_structure": "a calculated one from the Alexandria database"}, "ground_state": {"method": "r²SCAN", "program": "dft", "energy_above_hull_meV_per_atom": 175}, "notes_on_the_results": {"notes": ["By their coarse meshes of k-points, the list's energies can be several meV off.", "The magnetic order is undecided, since the lowest states are too close to rank with confidence. One of them has opposed spins and no net moment, and the values are for another.", "No state is clearly lower than this one, of those found from seven collinear starts. The list's distances and energies, per Mo, are from rougher runs with fewer k-points, on the structure relaxed from parallel spins. With the full k-points, and relaxed only where that promised a gain, the best other state lies 0.2 meV per Mo lower. That is so slight that parallel spins are shown by convention. The gap depends on the order: in r²SCAN and on the same k-points, another state, with opposed spins and no net moment, has a gap that is 0.29 eV wider. The list leaves out further states, from +1.3 up.", "Without a U, the gap in r²SCAN of a compound with moments on an open d shell can be several times too narrow."]}}